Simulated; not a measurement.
{"formula": "Mg4Pd7Au", "space_group": "P-1", "property": "electric field gradients and quadrupole couplings", "method": {"name": "r²SCAN", "program": "our DFT code", "known_error": "These runs use's own PAW data, which differ from the ground state's."}, "notes": ["The gradients are for atoms at rest. Vzz is the tensor's principal value of largest size. A coupling is the size of eQVzz/h, for the isotope's tabulated quadrupole moment Q (Stone, IAEA, INDC(NDS)-0833, 2021). A site's number counts its element's sites in the structure's order.", "Spin–orbit coupling is left out, which can move the gradients at and beside Au. In our tests it moved some heavy elements' by next to nothing, and Bi's in Bi₂Se₃ by over half."], "structure": {"cell": {"a": 4.99, "b": 5.523, "c": 7.313, "alpha": 77.94, "beta": 72.95, "gamma": 89.25}, "sites": [["Mg", "2i", 0.1869, 0.9338, 0.3205], ["Mg", "2i", 0.3162, 0.3412, 0.6776], ["Pd", "1a", 0, 0, 0], ["Pd", "2i", 0.1788, 0.4189, 0.3425], ["Pd", "2i", 0.3204, 0.8431, 0.6581], ["Pd", "2i", 0.4962, 0.7487, 1], ["Au", "1c", 0, 0.5, 0]], "relaxed_in": "r²SCAN", "starting_structure": "a calculated one from the Alexandria database"}, "values": {"sites": {"Mg1": {"Vzz_1e21_V_per_m2": -0.45, "asymmetry": 0.78, "isotope": "25Mg", "quadrupole_coupling_size_MHz": 2.16, "highest_NQR_line_MHz": 0.591}, "Mg2": {"Vzz_1e21_V_per_m2": -0.66, "asymmetry": 0.71, "isotope": "25Mg", "quadrupole_coupling_size_MHz": 3.16, "highest_NQR_line_MHz": 0.877}, "Pd1": {"Vzz_1e21_V_per_m2": 8.18, "asymmetry": 0.27, "isotope": "105Pd", "quadrupole_coupling_size_MHz": 130, "highest_NQR_line_MHz": 38.6}, "Pd2": {"Vzz_1e21_V_per_m2": -4.45, "asymmetry": 0.78, "isotope": "105Pd", "quadrupole_coupling_size_MHz": 71.0, "highest_NQR_line_MHz": 19.5}, "Pd3": {"Vzz_1e21_V_per_m2": -5.72, "asymmetry": 0.65, "isotope": "105Pd", "quadrupole_coupling_size_MHz": 91.3, "highest_NQR_line_MHz": 25.6}, "Pd4": {"Vzz_1e21_V_per_m2": 4.33, "asymmetry": 0.22, "isotope": "105Pd", "quadrupole_coupling_size_MHz": 69.1, "highest_NQR_line_MHz": 20.5}, "Au": {"Vzz_1e21_V_per_m2": 13.6, "asymmetry": 0.41, "Vzz_axis": "towards a neighbouring Mg", "isotope": "197Au", "quadrupole_coupling_size_MHz": 180, "highest_NQR_line_MHz": 92.7}}}, "ground_state": {"method": "r²SCAN", "program": "our DFT code", "energy_above_hull_meV_per_atom": 79, "magnetic_order": "none"}, "notes_on_the_results": {"notes": ["By Löwdin's projections in our DFT code, Au's d orbitals hold 9.73 electrons, and dxy + dx²−y² − (dxz + dyz)/2 − dz² is −0.01, with z along the axis of Vzz. These counts move charge from anions to cations, so they compare only between sites with like neighbours, and to about 0.03 electron. A positive imbalance makes Vzz more positive, but uneven p orbitals, which aren't counted, often outweigh it.", "The gradient at Pd1, Pd2, Pd3 and Pd4 is what is left of large parts that cancel. In our repeats of gradients over 0.3 × 10²¹ V/m² that passed our other checks, our DFT code's and VASP's sizes differed by over a quarter at 3 of 36 sites of Pd.", "The gradient at Au is less sure than the known error says. Those of linear gold(I) were 11 to 38% too small, and those of square-planar gold(III) up to 1.9 mm/s off, most of all where the measured one is near zero.", "At Mg1, Mg2, Pd1, Pd2, Pd3 and Pd4, a coarser mesh of k-points may change the gradient by up to a quarter, or by 0.04 × 10²¹ V/m² where it is small."]}, "run_times": {"this_property": ["Our DFT code, r²SCAN single point with electric field gradients (12 atoms, 1,056 k-points): 90 s on 16 vCPUs (Intel Xeon).", "Our DFT code, r²SCAN single point with electric field gradients on a coarser k-mesh as a check (12 atoms, 480 k-points): 3.3 min on 4 vCPUs (Intel Xeon).", "Our DFT code, r²SCAN single point (12 atoms, 480 k-points): 27 s on 16 vCPUs (AMD EPYC).", "Together these used 44 vCPU-minutes."]}}